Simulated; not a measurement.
{"formula": "TaNb2Zn", "space_group": "P4/mmm", "property": "optical response and colour of a metal", "method": {"name": "r²SCAN", "program": "dft", "known_error": "In our tests on 21 metals, its reflectance near 633 nm missed the measured one by 4 percentage points in the median, but by 19 to 28 in copper, TiN and AuAl₂, and in an earlier test by 38 in VN."}, "notes": ["The spectrum is that of independent particles, without local fields or spin–orbit coupling. The free electrons' damping isn't calculated, but taken as 0.1 eV. The transitions between bands are smeared by 0.1 eV, and their lifetimes, which would smooth peaks and dips, are left out.", "A reflectance is a flat surface's at normal incidence, and the colour is that of its mirror reflection in daylight. They and ε are means over polarisations. The film is free-standing and has that mean ε, and the sunlight is AM1.5G. The sphere is far smaller than the wavelength, and a value for a range is a mean over photon energy.", "The lowest plasmon is taken as the first energy at which ε₁ rises through zero with an ε₂ under 2, or under 5 if that zero is sharp. The strongest peak of energy loss can lie far higher. Over 8 eV ε₁ often grazes zero, so the plasmon can be many eV wide, and another zero could have counted. Its energy hasn't been tested against measurement."], "values": {"unscreened_plasma_energy_of_free_electrons_eV": 4.83, "least_unscreened_plasma_energy_over_polarisations_eV": 4.29, "polarisation_of_plasmon_and_onset": "across c", "lowest_plasmon_eV": 19.57, "interband_onset_eV": null, "reflectance_percent": {"450 nm": 56, "550 nm": 59, "633 nm": 59, "650 nm": 60}, "permittivity_at_633_nm": {"ε1": -3.0, "ε2": 24}, "interband_ε2": {"0.5 eV": 54, "0.75 eV": 51, "1 eV": 46, "1.25 eV": 46, "1.5 eV": 39, "2 eV": 24, "3 eV": 19, "5 eV": 12}, "plasmonic_quality_−ε1/ε2_at_633_nm": 0.12, "colour_CIELAB": {"L*": 81, "a*": 0, "b*": 3, "C*": 3}, "sunlight_absorbed_by_an_opaque_piece_percent": 37, "daylight_through_a_10_nm_film_percent": 18, "width_of_hyperbolic_range_eV": 0.0, "absorption_of_a_small_sphere_in_water_um2_per_um3": {"400 to 700 nm": 12, "700 to 1350 nm": 3.6}, "mean_interband_ε2_from_800_to_2500_nm": 47}, "structure": {"cell": {"a": 3.362, "c": 6.017}, "sites": [["Ta", "1a", 0, 0, 0], ["Nb", "2h", 0.5, 0.5, 0.2557], ["Zn", "1b", 0, 0, 0.5]], "relaxed_in": "r²SCAN", "starting_structure": "a calculated one from the Alexandria database"}, "ground_state": {"method": "r²SCAN", "program": "dft", "energy_above_hull_meV_per_atom": 57, "magnetic_order": "none"}, "notes_on_the_results": {"notes": ["The free electrons' plasma energy is 4.83 eV (5.1 across c and 4.3 along c). The plasmon is given for light polarised across c, where the crystal conducts best. That polarisation's ε₁ first rises through zero at 1.03 eV, but with an ε₂ of 44 that is too damped to count as a plasmon. The lowest zero that is sharp, or has little loss, is the plasmon at 19.57 eV.", "For light polarised across c, the ε₂ of the transitions between bands is already over 1 at 0.3 eV, the lowest energy that is looked at, so no onset is given. A clear window, in which it stays under 1 just above the plasmon, is looked for only where the plasmon lies under 5 eV.", "At 633 nm, by axis, ε is 0.48 + 23i across c and −9.9 + 26i along c. Depending on the polarisation, it reflects 56% across c and 66% along c, a contrast of 10 points.", "The absorption of a small sphere of it in water has no strong, clear peak between 0.5 and 5 eV, but rises to 44 μm² per μm³ by 5 eV. The sphere's plasmon needs ε₁ near −3.5 and a small ε₂.", "From 2.37 eV to 2.94 eV, ε₁ is negative for one polarisation and positive for another, and that is the widest of several such stretches. But to count as hyperbolic it has to be larger in size than ε₂ in both, and no such range is 0.05 eV wide. Within that stretch it comes nearest at 2.56 eV, where ε is −4.9 + 19i across c and 6.4 + 19i along c."]}, "run_times": {"this_property": ["r²SCAN single point with independent-particle optics (4 atoms, 810 k-points, 405-point k-mesh for the optics, 62 bands, k·p interpolation between the k-points): 18 s on 4 vCPUs (AMD EPYC)."]}}